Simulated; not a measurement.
{"formula": "CaZn3(CO3)4", "space_group": "R32", "property": "orbital make-up of the electronic states", "method": {"name": "r²SCAN, with Löwdin's projections of the states", "program": "our DFT code", "known_error": "In our tests on 61 crystals, our DFT code and VASP agreed within 0.05 eV on a centre and 1 point on a share nine times in ten, but another choice of orbitals often changes a share by 10 to 60% of itself, and typically moves a centre by 0.1 eV, or by 0.3 for an early metal's d and 0.7 for a metal's p."}, "notes": ["Our DFT code projects the states on free atoms' orbitals, made orthogonal by Löwdin's method, and our own script averages over energy, so counts and shares are approximate.", "A shell's centre is the mean energy of the middle 80% of its filled states, over all its element's atoms, and its marks are the means around their 10% and 90% points. Its count includes its share of the bonds, so a formally empty shell has one too.", "What a shell has below the lowest energy that is counted, as in the 2s bands of N, O and F, is left out, so its count can be short.", "In our tests against measurement (in arXiv:1505.05245 and arXiv:2007.11150), r²SCAN put the d states of Zn and Cd 1.6 to 3.2 eV too high.", "Energies are from the valence-band top, and states are counted down to −12 eV, or −17 for Zn 3d. A shell may have gaps between its marks, so its centre is a mean and needn't be a level. Weight in a distant band can pull a mark far out, and the centre too.", "The shares of the highest filled and the lowest empty state are means over any states that are degenerate with them. Those within 0.3 eV can differ, since a flatter band nearby can outweigh that state.", "The rest of the states lies in shells that aren't named, such as most elements' outer s, or in no orbital, as between the atoms. Most metals' empty p shells aren't projected on, so their neighbours' counts and shares take in part of that weight.", "The empty d shell of Ca is projected on for the shares, and not for the counts.", "The d shell of Ca is wide enough to take in part of the neighbours' states, so its weight in the filled states can be too high.", "The remaining notes are on the crystal's structure and ground state.", "The gap in r²SCAN is typically 20 to 30% too narrow, by our tests."], "structure": {"cell": {"a": 9.53, "c": 7.807}, "sites": [["Ca", "3a", 0, 0, 0], ["Zn", "9d", 0.5379, 0, 0], ["C", "3b", 0, 0, 0.5], ["C", "9e", 0.4581, 0, 0.5], ["O", "9e", 0.5932, 0, 0.5], ["O", "9e", 0.8651, 0, 0.5], ["O", "18f", 0.0076, 0.2054, 0.1807]], "relaxed_in": "r²SCAN", "starting_structure": "a calculated one from the Alexandria database"}, "values": {"filled_shells": {"Zn 3d": {"electrons_per_atom": 10.0, "centre_eV": -4.3, "lower_mark_eV": -5.7, "upper_mark_eV": -2.6}, "C 2p": {"electrons_per_atom": 1.4, "centre_eV": -6.59, "lower_mark_eV": -7.6, "upper_mark_eV": -4.2}, "O 2p": {"electrons_per_atom": 4.9, "centre_eV": -3.76, "lower_mark_eV": -8.1, "upper_mark_eV": -0.9}}, "shares_within_0.3_eV_of_the_valence_band_top_percent": {"O 2p": 90, "Zn 3d": 8, "the rest": 1}, "shares_within_0.3_eV_of_the_conduction_band_bottom_percent": {"C 2p": 40, "O 2p": 20, "Ca 3d": 4, "the rest": 36}, "shares_of_the_highest_filled_state_percent": {"O 2p": 90, "Zn 3d": 9, "the rest": 1}, "shares_of_the_lowest_empty_state_percent": {"C 2p": 39, "O 2p": 16, "Ca 3d": 5, "the rest": 39}}, "ground_state": {"method": "r²SCAN", "program": "our DFT code", "energy_above_hull_meV_per_atom": 16, "magnetic_order": "none"}, "run_times": {"this_property": ["Our DFT code, r²SCAN single point with density of states, 2 runs (20 atoms, 5×5×5 k-mesh, 10×10×10 k-mesh for the density of states): 23 to 32 s each on 16 vCPUs (AMD EPYC).", "Of these, the runs added for the analysis of the shells (methods run: r²SCAN) used 6.1 vCPU-minutes.", "Of these, the runs added for the analysis of the band edges (methods run: r²SCAN) used 8.5 vCPU-minutes.", "A calculation may also rest on runs that weren't added for it."]}}